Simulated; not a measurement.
{"reaction": "[Ga(H₂O)₆]³⁺ + C₂F₃O₂⁻ ⇌ [Ga(C₂F₃O₂)(H₂O)₅]²⁺ + H₂O", "what": "Binding of C₂F₃O₂⁻, to give Ga(III) with 1 × trifluoroacetate, at a net charge of +2", "ligand": {"name": "trifluoroacetate", "as_a_neutral_molecule": "C₂HF₃O₂", "SMILES_without_its_movable_protons,_and_with_its_donors_numbered": "[O-:1]C(C(F)(F)F)=[O:2]"}, "about": "An equilibrium in water at 25 °C and infinite dilution, of the sort that decides what wet etches, cleans and polishes dissolve and keep in solution. A complex here has one central atom, and is given in its lowest form found, with whatever number of bound waters that has. Ions and ligands are crossed to fill series, so many of these species would really precipitate, polymerise or react further, or form too slowly to be seen, and none of that is considered.", "series": ["Binding of C₂F₃O₂⁻, to give M(III) with 1 × trifluoroacetate, at a net charge of +2", "Binding of L, with a charge of −1, to give Ga(III) with 1 × L, at a net charge of +2", "Binding of C₂F₃O₂⁻, to give Ga(III) with n × trifluoroacetate, at a net charge of +3 − n"], "method": {"solvent": "There are two models of the water, both inside a continuum. The fuller one gives each solute 12 explicit outer waters, beyond any that are bound to its centre. The other has no outer waters. The continuum has no hydrogen bonds, and hydrates small or highly charged ions too weakly, so without outer waters a reaction that neutralises charge is often too favourable by many powers of ten.", "structures": "The learned potential OrbMol-v2, with a cheap continuum and corrections from DFT, searched the number of bound waters, the donors, the protons' places, the shape and the conformation. The lowest forms were then relaxed in B3LYP-D4 by PySCF, in C-PCM water with SMD's radii, with def2-SVP on H to F, def2-TZVP on heavier atoms (less the main groups' f functions), and diffuse functions on N, chalcogens and halogens. They were ranked by their free energy in ωB97M-V, the main method, less 8 kJ/mol for each bound water, which is our estimate of its gain from outer waters. The lowest was given outer waters, as were any close second and any likely form with one or two more bound waters, which may last only among outer ones. The lowest of those was then taken, by that method and the potential's vibrations, or by DFT's own where those were in doubt. It's used in every method. The model with no outer waters uses the form from which that cluster was begun, which needn't be its own lowest. Except under its clusters, a species is described below as it is with no outer waters.", "outer_waters": "The learned potential searched about 250 arrangements of the outer waters on that form, and B3LYP-D4 relaxed the whole of the likeliest cluster in which the solute keeps its protons and ligands. Its vibrations are from one-sided differences of DFT's forces, less the potential's estimate of their anharmonic error. A solute X has the chemical potential of X(H₂O)₁₂, less that of (H₂O)₁₂ at a twelfth of the liquid's concentration. One minimum so stands for the liquid's many arrangements. Bound waters may come off as it relaxes, which leaves more than 12 outer ones, and those further ones are subtracted at water's own chemical potential. The solute's conformation isn't searched again among the waters, so it may keep an inner hydrogen bond that they would really open. A free ligand, or an ion with only water's ligands, usually has the mean of two or three independent searches. Any CCSD(T) value with outer waters is ωB97M-V's, plus what CCSD(T) changes in the reaction without them, in which each proton is for this counted as H₃O⁺ less H₂O. There is none if a species has another form among the waters.", "free_energies": "All methods share the terms for nuclear motion: a rigid rotor with B3LYP-D4's unscaled harmonic vibrations, from differences of its forces, with Grimme's free-rotor entropy for modes under about 100 cm⁻¹. Small imaginary wavenumbers, which waters' nearly free turns often give, count as real. The terms include the spin's multiplicity and the symmetry number, which for a complex and its clusters is that of its donors on the nearest ideal polyhedron, halved if it's chiral and its ligand isn't. A linear complex has the whole molecule's, if that is larger. Other forms, conformers and orbital degeneracy aren't counted. Solutes are at 1 mol/L, and water is the pure liquid.", "energies": "Final energies are single points by PySCF, in the def2-TZVPD basis with density fitting, in SMD's continuum of water at 25 °C, with SMD18's radii for Br and I and at least 2 Å for each metal. Elements past Kr have def2's scalar-relativistic core potentials, and there is no other relativity, no spin–orbit coupling and no counterpoise correction. The second continuum is C-PCM, with 1.2 times the van der Waals radii (1.32 Å for H, and at least 2.4 Å for metals) and no surface tensions. The values in a vacuum are on the same structures. There most ions with two or more negative charges don't bind their last electrons, which only the basis holds in. CCSD(T) is a composite estimate of its basis limit in a vacuum, with ωB97M-V's solvation energy added: Hartree–Fock in quadruple zeta, MP2's correlation extrapolated from triple and quadruple zeta (both by PySCF), and Psi4's DLPNO-CCSD(T) less its local MP2 in triple zeta, with its normal cut-offs, but for a tight one on pairs and looser ones on triples. The bases are jun-cc-pV(n+d)Z for H, B to F and Al to Cl, cc-pwCVnZ for the d block, and aug-cc-pwCVnZ less its highest diffuse shell for the heavier p block, with core potentials from Cu on. The d block's outer cores and the heavier p block's d shells are correlated, and other cores are frozen. On 14 small reactions of ours, the local approximation was 0.014 eV (0.6% of their mean size) from canonical CCSD(T) on average, and at most 0.04 eV (3%), and bound every complex a little too weakly.", "water": "With outer waters, a water molecule's chemical potential is the step from (H₂O)₁₂ to (H₂O)₁₃, by the means of about 16 searches of each. Without them, it's that of one molecule in the continuum, at 55.34 mol/L.", "properties": "Charges, spins and Wiberg's bond orders are of ωB97M-V's orbitals in SMD, in intrinsic atomic orbitals that are built on the free atoms' Hartree–Fock orbitals. The frontier levels are that calculation's too, where the lowest empty one is often a diffuse state, and the dipole is about the centre of mass.", "tests": "Of 464 species that were searched again with twice the starts, 13 came out over 14 kJ/mol lower with outer waters, which is 2.5 powers of ten in a constant, and 13 as much higher. The largest fall was 25 kJ/mol. Of 925 searches of outer waters on ions that had several, 1 ended over 25 kJ/mol above their middle one, or the lower of two. Such a stray is left out, but wouldn't be noticed in a complex with a ligand, which nearly always has only one. In 189 reactions with no outer waters, ωB97M-V/def2-QZVPPD was 2.9 kJ/mol from the main method on average (4.2% of their free energies' mean size). In 189 reactions with no outer waters, ωB97M-V by Psi4 was 0.9 kJ/mol from the main method on average (1.3% of their free energies' mean size).", "runs": "The runs below include those on rival forms, whose warnings needn't apply to the forms that are used."}, "results": [{"model": "with 12 outer waters", "equation": "[Ga(H₂O)₆]³⁺ + C₂F₃O₂⁻ ⇌ [Ga(C₂F₃O₂)(H₂O)₅]²⁺ + H₂O", "known_error": "Against 553 binding constants that were measured, or follow from measured constants, ωB97M-V's values with 12 outer waters were 2.5 powers of ten off on average (50% of their mean size), with a mean error of +1.8. The other methods' average misses were: PBE0-D3(BJ) 3.3, r²SCAN-D4 2.9, CCSD(T) 2.5 (on 131). Between like-charged cases that differ only in the ion or the ligand, the 2741 changes were off by 67% of their measured mean size, and 92% of the 1754 of a power of ten or more had the right sign. Within one oxidation state, the 2708 changes were off by 67% of their measured mean size, and 92% of the 1736 of a power of ten or more had the right sign. The check of ωB97M-V, whose marks were 2 powers of ten, 50% and 85%, was missed. For the 270 with a ligand that we class, like this one, as binding by one donor, the mean error was +0.3, with a standard deviation of 1.9. For the 51 with this case's charges, the mean error was +0.3, with a standard deviation of 2.1. For the 7 with this ion, the mean error was +3.3, with a standard deviation of 3.2. Too few have this ligand to give an error for those.", "scatter": "Independent searches of one solute's outer waters scatter by about 6 kJ/mol, which here is a standard deviation of about 1.3 in the value.", "log₁₀ K of binding": {"ωB97M-V": 2.6, "PBE0-D3(BJ)": 3.9, "r²SCAN-D4": 2.9, "CCSD(T)": 3.5}, "agreement": "The 4 methods agree in sign, and span 1.3, or 50% of ωB97M-V's value. They share the structures and the model of the water, whose errors aren't in that spread."}, {"model": "with no outer waters", "equation": "[Ga(H₂O)₆]³⁺ + C₂F₃O₂⁻ ⇌ [Ga(C₂F₃O₂)(H₂O)₅]²⁺ + H₂O", "known_error": "Against 553 binding constants that were measured, or follow from measured constants, ωB97M-V's values with no outer waters were 9.3 powers of ten off on average (185% of their mean size), with a mean error of +9.3. The other methods' average misses were: PBE0-D3(BJ) 10.0, r²SCAN-D4 10.1, LC-ωPBE-D3(BJ) 10.4, CCSD(T) 9.1 (on 188). Between like-charged cases that differ only in the ion or the ligand, the 2741 changes were off by 121% of their measured mean size, and 93% of the 1754 of a power of ten or more had the right sign. Within one oxidation state, the 2708 changes were off by 120% of their measured mean size, and 93% of the 1736 of a power of ten or more had the right sign. The check of ωB97M-V, whose marks were 2 powers of ten, 50% and 85%, was missed. For the 270 with a ligand that we class, like this one, as binding by one donor, the mean error was +6.9, with a standard deviation of 5.1. For the 51 with this case's charges, the mean error was +10.5, with a standard deviation of 5.4. For the 7 with this ion, the mean error was +16.2, with a standard deviation of 8.6. Too few have this ligand to give an error for those.", "log₁₀ K of binding": {"ωB97M-V": 6.2, "PBE0-D3(BJ)": 6.5, "r²SCAN-D4": 6.7, "LC-ωPBE-D3(BJ)": 6.1, "CCSD(T)": 7.2}, "agreement": "The 5 methods agree in sign, and span 1.1, or 18% of ωB97M-V's value. They share the structures and the model of the water, whose errors aren't in that spread.", "in_another_continuum": {"ωB97M-V in C-PCM": 12.1}}], "free_energy's_parts_kJ_per_mol": {"ωB97M-V energy in a vacuum": -1219.0, "ωB97M-V SMD solvation": 1161.0, "B3LYP-D4 nuclear motion, with spin and symmetry": 22.4, "total with no outer waters": -35.7, "ωB97M-V change to the model with outer waters": 21.0, "total with 12 outer waters": -14.6}, "species": [{"species": "[Ga(H₂O)₆]³⁺", "spin": "singlet", "coordination_number": 6, "shape": "octahedral", "bonds_to_the_centre": [{"donor": "H₂O", "B3LYP-D4_lengths_Å": [1.991, 1.992, 1.993, 1.997, 1.997, 1.997], "ωB97M-V_bond_orders": [0.4, 0.4, 0.4, 0.41, 0.41, 0.41]}], "ωB97M-V_charges_e": {"Ga": 1.45, "H₂O, on average": 0.26}, "most_positive_proton": {"on": "O", "ωB97M-V_charge_e": 0.459, "B3LYP-D4_bond_length_Å": 0.974}, "ωB97M-V_levels_eV": {"highest filled": -13.334, "lowest empty": 0.024}, "ωB97M-V_dipole_D": 5.44, "ωB97M-V_SMD_solvation_energy_kJ_per_mol": -2002.0, "CCSD_T1_diagnostic": 0.0099, "B3LYP-D4_zero_point_energy_kJ_per_mol": 399.4, "symmetry_number": 24, "searched": {"relaxations by the learned potential": 264, "constitutions ranked by DFT": 7, "forms that DFT began to relax": 4}, "its_clusters_with_outer_waters": [{"hydrogen_bonds_given_to_the_outer_waters": 12, "hydrogen_bonds_taken_from_them": 1, "ωB97M-V_charge_on_them_e": 1.03, "B3LYP-D4_bonds_to_the_centre_Å": {"H₂O": [1.981, 1.985, 1.989, 1.994, 2.031, 2.034]}, "ωB97M-V_chemical_potential_less_that_with_no_outer_waters_kJ_per_mol": -91.6}, {"hydrogen_bonds_given_to_the_outer_waters": 12, "hydrogen_bonds_taken_from_them": 2, "ωB97M-V_charge_on_them_e": 1.04, "B3LYP-D4_bonds_to_the_centre_Å": {"H₂O": [1.981, 1.982, 1.991, 1.997, 2.013, 2.026]}, "ωB97M-V_chemical_potential_less_that_with_no_outer_waters_kJ_per_mol": -92.7}, {"hydrogen_bonds_given_to_the_outer_waters": 12, "hydrogen_bonds_taken_from_them": 1, "ωB97M-V_charge_on_them_e": 1.04, "B3LYP-D4_bonds_to_the_centre_Å": {"H₂O": [1.988, 1.988, 1.991, 1.993, 2.008, 2.031]}, "ωB97M-V_chemical_potential_less_that_with_no_outer_waters_kJ_per_mol": -103.5}]}, {"species": "C₂F₃O₂⁻", "spin": "singlet", "ωB97M-V_most_negative_donor's_charge_e": -0.73, "ωB97M-V_levels_eV": {"highest filled": -10.246, "lowest empty": 1.077}, "ωB97M-V_dipole_D": 6.32, "ωB97M-V_SMD_solvation_energy_kJ_per_mol": -242.4, "CCSD_T1_diagnostic": 0.0149, "B3LYP-D4_zero_point_energy_kJ_per_mol": 67.6, "symmetry_number": 1, "searched": {"relaxations by the learned potential": 132, "constitutions ranked by DFT": 1, "forms that DFT began to relax": 2}, "its_clusters_with_outer_waters": [{"hydrogen_bonds_given_to_the_outer_waters": 0, "hydrogen_bonds_taken_from_them": 4, "ωB97M-V_charge_on_them_e": -0.23, "ωB97M-V_chemical_potential_less_that_with_no_outer_waters_kJ_per_mol": 12.7}, {"hydrogen_bonds_given_to_the_outer_waters": 0, "hydrogen_bonds_taken_from_them": 4, "ωB97M-V_charge_on_them_e": -0.25, "ωB97M-V_chemical_potential_less_that_with_no_outer_waters_kJ_per_mol": 9.7}, {"hydrogen_bonds_given_to_the_outer_waters": 0, "hydrogen_bonds_taken_from_them": 4, "ωB97M-V_charge_on_them_e": -0.25, "ωB97M-V_chemical_potential_less_that_with_no_outer_waters_kJ_per_mol": 10.7}]}, {"species": "[Ga(C₂F₃O₂)(H₂O)₅]²⁺", "spin": "singlet", "coordination_number": 6, "shape": "octahedral", "opposite_each_other": ["H₂O and H₂O", "H₂O and H₂O", "H₂O and carboxyl O of C₂F₃O₂"], "bonds_to_the_centre": [{"donor": "carboxyl O of C₂F₃O₂", "B3LYP-D4_lengths_Å": [1.952], "ωB97M-V_bond_orders": [0.46]}, {"donor": "H₂O", "B3LYP-D4_lengths_Å": [1.996, 2.005, 2.01, 2.011, 2.012], "ωB97M-V_bond_orders": [0.41, 0.4, 0.39, 0.39, 0.39]}], "ωB97M-V_charges_e": {"Ga": 1.41, "C₂F₃O₂": -0.59, "H₂O, on average": 0.24}, "most_positive_proton": {"on": "O", "ωB97M-V_charge_e": 0.458, "B3LYP-D4_bond_length_Å": 0.974}, "ωB97M-V_levels_eV": {"highest filled": -11.468, "lowest empty": 0.188}, "ωB97M-V_dipole_D": 27.93, "ωB97M-V_SMD_solvation_energy_kJ_per_mol": -1052.6, "CCSD_T1_diagnostic": 0.0127, "B3LYP-D4_zero_point_energy_kJ_per_mol": 408.7, "symmetry_number": 4, "searched": {"relaxations by the learned potential": 176, "constitutions ranked by DFT": 8, "forms that DFT began to relax": 6}, "B3LYP-D4_harmonic_wavenumbers_cm⁻¹": "33 40 53 92 97 122 136 139 145 160 168 191 194 200 203 212 225 237 285 317 338 373 379 418 420 430 447 476 482 495 510 519 520 624 723 727 733 748 759 765 797 846 976 1111 1162 1203 1464 1586 1589 1592 1594 1595 1715 3220 3709 3711 3713 3718 3751 3781 3785 3785 3786", "B3LYP-D4_atoms_Å": "Ga 0.000 0.000 0.000; O -1.814 0.535 -0.483; C -2.922 0.012 -0.126; C -4.147 0.732 -0.766; F -4.103 2.054 -0.531; F -5.302 0.264 -0.288; F -4.145 0.553 -2.100; O -3.117 -0.950 0.612; O 0.715 1.425 -1.229; O -0.005 -1.303 -1.532; O 1.872 -0.513 0.501; O 0.010 1.335 1.503; O -0.602 -1.461 1.220; H -0.588 2.097 1.402; H 1.176 1.120 -2.031; H -0.351 -1.349 2.154; H 2.038 -1.456 0.683; H -0.529 -1.044 -2.311; H 1.274 2.113 -0.826; H -1.599 -1.483 1.183; H 2.585 -0.208 -0.089; H 0.862 -1.601 -1.861; H 0.875 1.688 1.778", "its_clusters_with_outer_waters": [{"hydrogen_bonds_given_to_the_outer_waters": 9, "hydrogen_bonds_taken_from_them": 2, "ωB97M-V_charge_on_them_e": 0.79, "B3LYP-D4_bonds_to_the_centre_Å": {"carboxyl O of C₂F₃O₂": [2.019], "H₂O": [1.984, 1.991, 1.997, 1.998, 2.012]}, "ωB97M-V_chemical_potential_less_that_with_no_outer_waters_kJ_per_mol": -72.9}], "the_first_cluster's_B3LYP-D4_atoms_Å": "Ga 0.000 0.000 0.000; O -1.944 0.518 0.167; C -2.797 0.234 1.055; C -4.154 0.971 0.841; F -3.967 2.304 0.824; F -5.035 0.693 1.808; F -4.705 0.621 -0.335; O -2.685 -0.517 2.030; O -0.055 0.957 -1.745; O -0.513 -1.701 -0.943; O 1.950 -0.380 -0.194; O 0.482 1.696 0.910; O -0.100 -1.052 1.696; H -0.200 2.106 1.541; H 0.058 0.362 -2.537; H 0.545 -0.826 2.428; H 2.316 -1.051 0.448; H -0.337 -1.646 -1.920; H 0.588 1.718 -1.803; H -1.021 -0.988 2.052; H 2.255 -0.678 -1.100; H 0.023 -2.473 -0.599; H 1.326 1.678 1.439; O -2.144 1.005 4.387; H -1.462 0.573 4.923; H -2.401 0.337 3.723; O 1.793 -0.580 3.470; H 1.637 -0.653 4.424; H 2.123 0.337 3.297; O -0.698 -1.568 -5.948; H -0.371 -2.405 -6.314; H -0.445 -0.900 -6.605; O 2.781 -1.309 -2.554; H 2.911 -2.289 -2.434; H 3.605 -0.962 -2.927; O 1.256 3.952 3.887; H 1.491 4.854 3.612; H 1.282 3.972 4.857; O 2.522 1.877 2.628; H 2.192 2.665 3.126; H 3.438 2.070 2.375; O 0.228 -1.044 -3.430; H 1.201 -1.182 -3.372; H -0.066 -1.234 -4.354; O 1.512 3.078 -1.463; H 1.359 2.968 -0.506; H 2.464 2.940 -1.582; O 1.054 -3.665 -0.020; H 1.639 -3.253 0.659; H 0.633 -4.426 0.408; O 2.801 -2.228 1.550; H 2.584 -1.765 2.393; H 3.743 -2.450 1.587; O 2.796 -3.965 -2.137; H 3.618 -4.361 -1.810; H 2.180 -3.972 -1.366; O -1.042 2.860 2.656; H -0.324 3.310 3.152; H -1.426 2.212 3.295"}], "run_times": ["a search by a learned potential (OrbMol-v2, with a cheap continuum), with single points by B3LYP-D4 in C-PCM water in PySCF, 3 runs (3 to 22 atoms): 18 to 231 s each on 8 vCPUs (AMD EPYC, Intel Xeon).", "relaxation of the likeliest forms by B3LYP-D4 in C-PCM water, in PySCF, 2 runs (19 to 23 atoms): 287 to 948 s each on 8 vCPUs (AMD EPYC).", "a search by a learned potential (OrbMol-v2, with a cheap continuum), with single points and forces by B3LYP-D4 in C-PCM water in PySCF, 2 runs (22 to 23 atoms): 124 to 550 s each on 8 vCPUs (AMD EPYC, Intel Xeon).", "relaxation of the likeliest forms by B3LYP-D4 in C-PCM water, in PySCF, 2 runs (3 to 7 atoms): 17 to 52 s each on 4 vCPUs (AMD EPYC).", "vibrations by B3LYP-D4 in C-PCM water, in PySCF, 2 runs (3 to 7 atoms): 5 to 68 s each on 4 vCPUs (AMD EPYC).", "def2-TZVPD single points in PySCF, in four functionals in SMD water, and in ωB97M-V also in C-PCM and a vacuum, 9 runs (3 to 23 atoms): 11 to 1,143 s each on 4 vCPUs (AMD EPYC, Intel Xeon).", "vibrations by B3LYP-D4 in C-PCM water, in PySCF, 2 runs (19 to 23 atoms): 291 to 837 s each on 16 vCPUs (AMD EPYC, Intel Xeon).", "a search of outer waters by a learned potential (OrbMol-v2, with a cheap continuum), 7 runs (43 to 59 atoms): 445 to 1,112 s each on 32 vCPUs (AMD EPYC, Intel Xeon).", "relaxation with outer waters by B3LYP-D4 in C-PCM water, in PySCF, 6 runs (43 to 55 atoms): 637 to 1,029 s each on 16 vCPUs (AMD EPYC, Intel Xeon).", "vibrations with outer waters by B3LYP-D4 in C-PCM water, in PySCF, 12 runs (43 to 59 atoms): 1,375 to 2,913 s each on 32 vCPUs (AMD EPYC, Intel Xeon).", "def2-TZVPD single points in PySCF, in three functionals in SMD water, 6 runs (43 to 55 atoms): 698 to 1,044 s each on 16 vCPUs (AMD EPYC).", "relaxation with outer waters by B3LYP-D4 in C-PCM water, in PySCF (59 atoms): 1,416 s on 32 vCPUs (AMD EPYC).", "def2-TZVPD single points in PySCF, in three functionals in SMD water (59 atoms): 1,221 s on 32 vCPUs (AMD EPYC)."]}